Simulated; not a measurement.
{"formula": "HfPd4In3", "space_group": "I4/mmm", "property": "electric field gradients and quadrupole couplings", "method": {"name": "r²SCAN", "program": "our DFT code", "known_error": "In our tests on 74 crystals, 83 quadrupole couplings of various elements lay typically 10% from the measured ones, and within 25% four times in five, though small ones can be far off."}, "notes": ["The gradients are for atoms at rest. Vzz is the tensor's principal value of largest size. A coupling is the size of eQVzz/h, for the isotope's tabulated quadrupole moment Q (Stone, IAEA, INDC(NDS)-0833, 2021). A site's number counts its element's sites in the structure's order.", "Spin–orbit coupling is left out, which can move the gradients at and beside Hf and In. In our tests it moved some heavy elements' by next to nothing, and Bi's in Bi₂Se₃ by over half.", "The gradient at Pd is what is left of large parts that cancel. In our repeats of gradients over 0.3 × 10²¹ V/m² that passed our other checks, our DFT code's and VASP's sizes differed by over a quarter at 3 of 36 sites of Pd and 12 of 55 of Pt."], "caution": "Some of these results are doubtful; see the notes after them.", "values": {"sites": {"Hf": {"Vzz_1e21_V_per_m2": 3.44, "asymmetry": 0.0, "isotope": "177Hf", "quadrupole_coupling_size_MHz": 281, "highest_NQR_line_MHz": 60.1}, "Pd": {"Vzz_1e21_V_per_m2": 3.52, "asymmetry": 0.42, "isotope": "105Pd", "quadrupole_coupling_size_MHz": 56.2, "highest_NQR_line_MHz": 16.3}, "In1": {"Vzz_1e21_V_per_m2": 6.81, "asymmetry": 0.0, "Vzz_axis": "along c", "isotope": "115In", "quadrupole_coupling_size_MHz": 127, "highest_NQR_line_MHz": 21.2}, "In2": {"Vzz_1e21_V_per_m2": -3.78, "asymmetry": 0.0, "Vzz_axis": "along c", "isotope": "115In", "quadrupole_coupling_size_MHz": 70.6, "highest_NQR_line_MHz": 11.8}}}, "structure": {"cell": {"a": 4.652, "c": 12.958}, "sites": [["Hf", "2a", 0, 0, 0], ["Pd", "8g", 0, 0.5, 0.1223], ["In", "2b", 0, 0, 0.5], ["In", "4e", 0, 0, 0.2502]], "relaxed_in": "r²SCAN", "starting_structure": "a calculated one from the Alexandria database"}, "ground_state": {"method": "r²SCAN", "program": "our DFT code", "energy_above_hull_meV_per_atom": 17, "magnetic_order": "none"}, "notes_on_the_results": {"notes": ["By Löwdin's projections, In1's p orbital along the axis of Vzz holds 0.70 electrons, and the two across it 0.86 each on average; In2's p orbital along the axis of Vzz holds 0.81 electrons, and the two across it 0.72 each on average. These counts move charge from anions to cations, so they compare only between sites with like neighbours, and to about 0.03 electron. In our tests an imbalance of under 0.2 electron followed the gradient poorly.", "At Hf and Pd, a coarser mesh of k-points may change the gradient by up to a quarter, or by 0.04 × 10²¹ V/m² where it is small."]}, "run_times": {"this_property": ["Our DFT code, r²SCAN single point with electric field gradients (8 atoms, 3,087 k-points): 13 s on 16 vCPUs (AMD EPYC).", "Our DFT code, r²SCAN single point with electric field gradients (8 atoms, 1,600 k-points): 22 s on 4 vCPUs (AMD EPYC).", "Our DFT code, r²SCAN single point (8 atoms, 800 k-points): 26 s on 4 vCPUs (AMD EPYC).", "Together these used 6.7 vCPU-minutes."]}}